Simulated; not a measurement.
{"formula": "Mg2NiI6", "space_group": "P-31m", "property": "refractive index and optical absorption", "method": {"name": "r²SCAN+U+rVV10 by independent particles, moved to HSE06's gap, without excitons, local fields, phonons or spin–orbit coupling", "program": "dft", "known_error": "We have no test on magnets, and in our tests on 54 other crystals with direct gaps over 1.2 eV, it missed the refractive index measured below the gap by 3% on average."}, "notes": ["In a magnet one shift for all transitions is crude, and those within an ion's own shell, which colour many such crystals, are missing. Local fields would lower the index and the absorption most for light polarised perpendicular to its layers. In our tests on four layered semiconductors, that index less the one within the layers was 0.2 to 0.6 too high, so a large birefringence may be half the real one, and a small one many times too small or of the wrong sign. If p, d or f levels of I form a band edge, spin–orbit coupling mixes them, which can brighten a weak or forbidden transition, though not one that parity forbids.", "The onsets share the error of HSE06's gap. In our tests on 44 magnetic insulators of 3d metals, HSE06 missed the measured gap, mostly an edge of absorption, by 0.7 eV on average, and was usually too wide.", "The remaining notes are on the crystal's structure and ground state.", "In our tests on five chlorides and bromides, the gap in r²SCAN with a U was up to 1.5 eV too narrow.", "With spin–orbit coupling a gap in r²SCAN+U+rVV10 is usually too narrow, so it needn't be nearer the real one than the gap without.", "r²SCAN+U+rVV10 can choose the wrong magnetic order, or give one to a crystal that really has none."], "caution": "Some of these results are doubtful; see the notes after them.", "values": {"refractive_index_at_long_wavelengths": 2.13, "electronic_permittivity": 4.53, "refractive_index_at_589_nm": 2.22, "refractive_index_at_589_nm_by_polarisation": {"across c": 2.25, "along c": 2.18}, "birefringence_at_long_wavelengths": 0.054, "birefringence_at_589_nm": 0.067, "abbe_number": 12, "onset_of_direct_absorption_at_1_per_μm_eV": 2.93, "onset_above_band_gap_eV": 0.06, "onset_of_direct_absorption_at_10_per_μm_eV": 3.05, "direct_absorption_at_589_nm_per_μm": 0, "efficiency_of_an_ideal_solar_cell_0.5_μm_thick_by_direct_absorption_percent": 5.4}, "structure": {"cell": {"a": 7.081, "c": 6.83}, "sites": [["Mg", "2c", "1/3", "2/3", 0], ["Ni", "1a", 0, 0, 0], ["I", "6k", 0.321, 0, 0.2384]], "relaxed_in": "r²SCAN+U+rVV10 (U = 2.4 eV on Ni)", "starting_structure": "a calculated one from the Alexandria database"}, "ground_state": {"method": "r²SCAN+U+rVV10", "program": "dft", "energy_above_hull_meV_per_atom": 12, "magnetic_order": "antiferromagnetic"}, "notes_on_the_results": {"notes": ["Every transition is moved up by 0.77 eV, which makes the least direct gap 2.90 eV, as in HSE06. The band gap in HSE06 is 2.87 eV, and without phonons nothing is absorbed between the two.", "The transition across r²SCAN+U+rVV10's least direct gap is weak: its Kane energy 2|p|²/m is 0.04 eV, as a mean over polarisations (0.05 across c and 0.00 along c). No transition at that point up to 3.0 eV higher has a mean Kane energy of 1 eV.", "The polarisations' onsets lie close together: their spread, from where one reaches 1 per μm to where all do, is 0.02 eV.", "Up to 10 eV, the mean ε₂, smoothed by 0.1 eV, has peaks of 1.5 at 3.1 eV, 1.3 at 3.8 eV, 1.0 at 4.4 eV and 9.3 at 8.2 eV.", "Sunlight (AM1.5G) offers 2.6 mA/cm² above the band gap of 2.87 eV, of which a film 500 nm thick on a mirror, with no reflection at its front, absorbs 2.3. With only the radiative loss of a perfect absorber with that gap, a film's efficiency would be 5.4%.", "Spin–orbit coupling, which is left out, narrows the band gap by an estimated 0.32 eV, and may move the onsets by as much. The Abbe number would be lower, with the edge so near to blue light. A solar cell's efficiency could be far from this one.", "The remaining notes are on the crystal's structure and ground state.", "The ground state's band edges weren't searched for again with spin–orbit coupling, so its gap with that may be too wide."]}, "run_times": {"this_property": ["HSE06 single point with band energies (18 atoms, 18 k-points, bands at 5 k-points, spin-polarised): 48 s on 32 vCPUs (AMD EPYC).", "r²SCAN+U+rVV10 single point with independent-particle optics (18 atoms, 75 k-points, 252 bands, k·p interpolation between the k-points, spin-polarised): 1.7 min on 16 vCPUs (Intel Xeon).", "r²SCAN+U+rVV10 single point with independent-particle optics (18 atoms, 75 k-points, 1 k-point for the optics, 46 empty bands, spin-polarised): 51 s on 16 vCPUs (Intel Xeon).", "Together these used 67 vCPU-minutes."]}}